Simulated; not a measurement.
{"formula": "Sc4CPS2", "space_group": "P2/m", "property": "relaxed structure and formation energy", "method": {"name": "r²SCAN", "program": "dft", "known_error": "On compounds other than oxides and halides in our tests, it missed measured formation enthalpies by 0.06 eV per atom and volumes by 1.6% on average. Its competing phases and elements may have used any of our builds. Put on one zero, their energies agreed within 0.13 meV per atom in nine of ten, but about one magnetic run in fifty ended in another state."}, "notes": ["A learned potential took the relaxation's first steps, and DFT finished it. No distortion of lower symmetry was looked for, except any that an order of spins or orbitals brings, so the crystal may be unstable against one.", "The hull is built from a list of measured and predicted phases of these elements, in the same method. Most of those were relaxed by a learned potential and then loosely by DFT, which in a few left the potential's cell as it was.", "In our tests the cohesive energies of 22 transition metals missed by 0.4 eV per atom on average, and a compound carries its elements' errors in proportion.", "The states at the Fermi level are averaged over about 0.1 eV.", "A label such as Sc1 counts that element's sites, in the structure's order.", "Our list of phases has no other structure of this formula, so none was compared."], "structure": {"cell": {"a": 6.276, "b": 3.582, "c": 6.329, "beta": 109.06}, "sites": [["Sc", "2m", 0.2338, 0, 0.7742], ["Sc", "2n", 0.2206, 0.5, 0.2169], ["C", "1a", 0, 0, 0], ["P", "1e", 0.5, 0.5, 0], ["S", "1f", 0, 0.5, 0.5], ["S", "1g", 0.5, 0, 0.5]], "relaxed_in": "r²SCAN", "before_relaxation": {"source": "a calculated one from the Alexandria database", "space_group": "P2/m", "cell": {"a": 6.288, "b": 3.586, "c": 6.331, "beta": 108.97}, "sites": [["Sc", "2m", 0.234, 0, 0.7733], ["Sc", "2n", 0.2203, 0.5, 0.2169], ["C", "1a", 0, 0, 0], ["P", "1e", 0.5, 0.5, 0], ["S", "1f", 0, 0.5, 0.5], ["S", "1g", 0.5, 0, 0.5]]}}, "values": {"formation_energy_eV_per_atom": -1.729, "energy_above_hull_meV_per_atom": 37, "cohesive_energy_eV_per_atom": 5.86, "band_gap_eV": 0.0, "states_at_fermi_level_per_eV_per_atom": 0.23, "unenhanced_sommerfeld_coefficient_mJ_per_K2_per_mol_of_atoms": 0.53, "density_g_per_cm3": 3.54, "volume_Å3_per_atom": 16.81, "magnetic_order": "none", "dimensions_of_bonding": 3, "is_polar": false, "nearest_neighbours_Å": {"Sc–C": 2.36, "Sc–P": 2.55, "Sc–S": 2.59}, "neighbours": {"Sc1": "1 C at 2.36 Å, 2 P at 2.55 Å, 3 S (2 at 2.59 and 1 at 2.77 Å) and 7 Sc at 3.35 to 3.62 Å [ScCP₂S₃ octahedron, angles 85 to 95°]", "Sc2": "2 C at 2.40 Å, 1 P at 2.56 Å, 3 S (1 at 2.60 and 2 at 2.73 Å) and 7 Sc at 3.20 to 3.58 Å [ScC₂PS₃ octahedron, angles 82 to 96°]", "C": "6 Sc (2 at 2.36 and 4 at 2.40 Å)", "P": "6 Sc (4 at 2.55 and 2 at 2.56 Å)", "S1": "6 Sc (4 at 2.59 and 2 at 2.60 Å)", "S2": "6 Sc (4 at 2.73 and 2 at 2.77 Å)"}, "lowest_mixture_of_other_formulas": [{"formula": "Sc3CS2", "space_group": "C2/m", "share_of_atoms": 0.375, "formation_energy_eV_per_atom": -1.777, "structure_is_by_analogy": true}, {"formula": "Sc3P2S", "space_group": "Immm", "share_of_atoms": 0.375, "formation_energy_eV_per_atom": -1.899, "structure_is_from": "OQMD"}, {"formula": "Sc2CS", "space_group": "R-3m", "share_of_atoms": 0.25, "formation_energy_eV_per_atom": -1.551, "structure_is_from": "Alexandria"}], "energy_above_that_mixture_meV_per_atom": 37}, "notes_on_the_results": {"notes": ["Through its 1 C, 2 P and 3 S, Sc1 shares edges with 12 Sc, and corners with 6 Sc (Sc–C/P/S–Sc 180°). Through its 2 C, 1 P and 3 S, Sc2 shares edges with 12 Sc, and corners with 6 Sc (Sc–C/P/S–Sc 180°).", "The formation energy is relative to hcp Sc (ferromagnetic in r²SCAN, unlike the real metal; the moments lower that metal by about 40 meV per Sc atom), graphite, black P (measured enthalpies usually start from red P or else from white P, which lies higher) and orthorhombic S₈.", "No lower state came from starting with parallel spins."]}, "run_times": {"relaxation_and_ground_state": ["The learned potential PET-MAD, first guess at the structure, which DFT may not use (8 atoms): 11 s on 4 vCPUs (Intel Xeon).", "r²SCAN single point, 4 runs (8 atoms): from 10 s (80 k-points, spin-polarised) to 16 s (240 k-points, spin-polarised, light settings) on 4 vCPUs (AMD EPYC), summing to 51 s.", "r²SCAN single point (8 atoms, 686 k-points): 11 s on 16 vCPUs (AMD EPYC).", "r²SCAN relaxation (8 atoms, 294 k-points, 5 steps): 8 s on 16 vCPUs (AMD EPYC).", "r²SCAN single point with band energies (8 atoms, 336 k-points, bands at 446 k-points): 12 s on 16 vCPUs (AMD EPYC).", "Together these used 12 vCPU-minutes."]}}